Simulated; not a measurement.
{"formula": "TlSrCrCl6", "space_group": "P-31c", "property": "magnetic ground state among collinear orders", "method": {"name": "r²SCAN+U+rVV10 (U = 1 eV on Cr)", "program": "dft", "known_error": "On oxides and halides with a U in our tests, it told rightly whether a magnet has a net moment or is an antiferromagnet in 158 of 184, missed measured ordered moments by 0.3 μB on average, and gave an order to 10 of 11 that really have none. Its competing phases and elements may have used any of our builds. Put on one zero, their energies agreed within 0.13 meV per atom in nine of ten, but about one magnetic run in fifty ended in another state."}, "notes": ["The moments are spins alone, and a site's is that within a sphere whose radius is about 0.4 of its atom's shortest bond.", "The values with spin–orbit coupling rest on a further run, with no atom moved and the spins started along c. All the others leave it out.", "In our tests on five chlorides and bromides, the gap in r²SCAN with a U was up to 1.5 eV too narrow."], "caution": "Some of these results are doubtful; see the notes after them.", "structure": {"cell": {"a": 7.02, "c": 12.345}, "sites": [["Tl", "2b", 0, 0, 0], ["Sr", "2c", "1/3", "2/3", 0.25], ["Cr", "2d", "2/3", "1/3", 0.25], ["Cl", "12i", 0.0552, 0.3983, 0.6376]], "relaxed_in": "r²SCAN+U+rVV10 (U = 1 eV on Cr)", "starting_structure": "a calculated one from the Alexandria database"}, "values": {"magnetic_order": "antiferromagnetic", "kind_of_order_is_decided_in_this_method": false, "net_moment_μB_per_formula_unit": 0.0, "site_moments_μB": {"Cr": [2.76, -2.76]}, "with_spin_orbit": {"sizes_of_spin_moments_μB": {"Cr": 2.76}}, "without_it_on_the_same_k_points": {"sizes_of_spin_moments_μB": {"Cr": 2.76}}, "list_of_orders": [{"order": "the ground state's order (spins opposed in 2/3 of the Cr–Cr pairs at 7.02 Å and 2/3 at 7.38 Å)", "energy_meV_per_magnetic_atom": -0.4}, {"order": "spins opposed in 2/3 of the Cr–Cr pairs at 7.02 Å and half at 7.38 Å", "energy_meV_per_magnetic_atom": -0.3}, {"order": "spins opposed in 2/3 of the Cr–Cr pairs at 7.02 Å and 1/3 at 7.38 Å", "energy_meV_per_magnetic_atom": -0.3}, {"order": "parallel spins", "energy_meV_per_magnetic_atom": 0}]}, "ground_state": {"method": "r²SCAN+U+rVV10", "program": "dft", "energy_above_hull_meV_per_atom": 77}, "notes_on_the_results": {"notes": ["By their coarse meshes of k-points, the list's energies can be several meV off.", "The magnetic order is undecided, since the lowest states are too close to rank with confidence. One of them has a net moment of 3.0 μB per formula unit, and the values are for another. Spins are opposed in 2/3 of the Cr–Cr pairs at 7.02 Å and in 2/3 at 7.38 Å. The spins form alternating (110) layers, 3.5 Å apart. With its spins parallel, the net moment is 3.00 μB per formula unit, which counts the spin outside the spheres too. The spins lie 7.0 Å or more apart and hardly couple, so they would be paramagnetic at all but the lowest temperatures.", "This is the lowest state found from seven collinear starts. The list's distances and energies, per Cr, are from rougher runs with fewer k-points, on the structure relaxed from parallel spins. With the full k-points, and relaxed only where that promised a gain, this state lies 0.4 meV per Cr below parallel spins. Relaxing this order promised next to no gain, so its structure is the one to which the parallel start relaxed. In the rougher runs, an opposed order at −0.3 meV per Cr has a gap in r²SCAN+U+rVV10 that is 0.09 eV wider than parallel spins'. The list leaves out further states, from 0.0 up."]}}